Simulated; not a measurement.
{"formula": "LaAu", "space_group": "Pnma", "property": "relaxed structure and ground state", "method": {"name": "SCAN", "program": "VASP 6.6.1", "in_general": "The crystal is relaxed with density functional theory in VASP, a plane-wave PAW code, using SCAN, a meta-GGA functional, with spin. DFT starts from a learned potential's guess (PET-MAD or PET-OMat) where that lies near the starting structure, and from the starting structure too where the guess goes far. A few collinear magnetic orders are tried wherever a moment survives, and the relaxation keeps the starting symmetry unless such an order lowers it. All this is at 0 K, for perfectly ordered crystals, without zero-point energy, spin–orbit coupling, a Hubbard U or long-range dispersion forces. VASP gives the energies, forces and stresses, and our own optimiser moves the atoms and the cell, with the stress corrected for the finite cutoff."}, "structure": {"cell": {"a": 7.613, "b": 4.826, "c": 5.894}, "sites": [["La", "4c", 0.1874, 0.25, 0.1459], ["Au", "4c", 0.041, 0.25, 0.6515]], "relaxed_in": "SCAN", "starting_structure": "a calculated one from the Materials Project", "before_relaxation": {"space_group": "Pnma", "cell": {"a": 7.651, "b": 4.894, "c": 5.885}, "sites": [["La", "4c", 0.1878, 0.25, 0.147], ["Au", "4c", 0.0399, 0.25, 0.6513]]}}, "values": {"volume_Å3_per_atom": 27.07, "density_g_per_cm3": 10.3, "formation_energy_eV_per_atom": -1.059, "band_gap_eV": 0.0, "magnetic_order": "none"}, "notes_on_the_results": {"notes": ["Relaxed LaAu: space group Pnma, 8 atoms in the primitive cell, 27.07 Å³ per atom, 10.30 g/cm³", "Neighbours: La has 7 Au at 3.12 to 3.21 Å and 8 La (4 at 3.93, 2 at 4.00 and 2 at 4.11 Å). Au has 2 Au at 3.07 Å and 7 La at 3.12 to 3.21 Å.", "Formation energy: −1.059 eV per atom, from double hcp La (space group P6_3/mmc) and fcc Au (space group Fm-3m).", "Magnetism: no moments. No lower state came from starting with parallel spins.", "Band gap (SCAN): none, so it is a metal. The density of states at the Fermi level, averaged over about 0.1 eV, is 0.69 per eV per atom."]}, "run_times": {"this_calculation": ["VASP, SCAN single point, 3 runs (8 atoms, light settings): from 4.1 min (120 k-points) to 31 min (120 k-points, spin-polarised) on 4 vCPUs (Intel Xeon), summing to 44 min.", "VASP, SCAN single point (8 atoms, 224 k-points): 6.5 min on 16 vCPUs (AMD EPYC).", "The learned potential PET-OMat, finite-difference Hessian to precondition DFT's relaxation, 2 runs (8 atoms): 11 s each on 4 vCPUs (AMD EPYC).", "VASP, SCAN relaxation, 2 runs (8 atoms): 8.1 min (90 k-points, 5 steps) and 20 min (224 k-points, 6 steps) on 16 vCPUs.", "VASP, SCAN single point with band energies (8 atoms, 200 k-points, bands at 116 k-points): 15 min on 16 vCPUs (AMD EPYC).", "Together these used 16 vCPU-hours."]}}